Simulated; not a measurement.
{"formula": "C8H14ClGaN6S2", "space_group": "P-1", "property": "point defect", "of": {"defect": "H vacancy", "site": ["H", "2i", 0.2199, 0.2324, 0.7572]}, "method": {"name": "DD-RSH-CAM supercell at one k-point, with the atoms held where r²SCAN+rVV10 left them after a search in PBEsol, and corrected for its size", "program": "VASP 6.6.1, with our DFT code for the band gap and the permittivities, and pydefect 0.10.1 for the correction"}, "notes": ["Only the nearest neighbours are listed, so longer bonds may be left out."], "caution": "Some of these results are doubtful; see the notes after them.", "structure": {"cell": {"a": 7.432, "b": 8.3, "c": 12.78, "alpha": 71.93, "beta": 87.4, "gamma": 63.33}, "sites": [["Ga", "2i", 0.0586, 0.1718, 0.1995], ["C", "2i", 0.0292, 0.8267, 0.2345], ["C", "2i", 0.0585, 0.3017, 0.7665], ["C", "2i", 0.2068, 0.7694, 0.3089], ["C", "2i", 0.2396, 0.7585, 0.9803], ["C", "2i", 0.237, 0.1644, 0.5373], ["C", "2i", 0.3285, 0.5693, 0.3809], ["C", "2i", 0.4687, 0.0165, 0.3213], ["C", "2i", 0.4913, 0.7768, 0.0878], ["N", "2i", 0.0433, 1.0002, 0.8347], ["N", "2i", 0.1962, 0.9326, 0.913], ["N", "2i", 0.2557, 0.9044, 0.3017], ["N", "2i", 0.3672, 0.9997, 0.6288], ["N", "2i", 0.3829, 0.6809, 0.0655], ["N", "2i", 0.4246, 0.8716, 0.357], ["H", "2i", 0.0151, 0.561, 0.2983], ["H", "2i", 0.0483, 0.325, 0.8468], ["H", "2i", 0.123, 0.1344, 0.509], ["H", "2i", 0.1629, 0.2917, 0.5626], ["H", "2i", 0.2199, 0.2324, 0.7572], ["H", "2i", 0.2653, 0.5416, 0.4598], ["H", "2i", 0.3238, 0.1934, 0.4693], ["H", "2i", 0.3288, 0.8921, 0.6574], ["H", "2i", 0.3307, 0.4693, 0.3414], ["H", "2i", 0.3847, 0.9179, 0.0907], ["H", "2i", 0.4176, 0.3101, 0.8326], ["H", "2i", 0.4258, 0.5439, 0.1117], ["H", "2i", 0.41, 0.2062, 0.9762], ["H", "2i", 0.4825, 0.543, 0.399], ["S", "2i", 0.1228, 0.6208, 0.97], ["S", "2i", 0.3332, 0.229, 0.2114], ["Cl", "2i", 0.1532, 0.7201, 0.6782]], "relaxed_in": "r²SCAN+rVV10", "starting_structure": "a measured one from the Crystallography Open Database"}, "values": {"host_band_gap_eV": 3.53, "stable_charges": [1, 0, -1], "transition_levels": [{"charges": "+1/0", "above_valence_band_eV": 0.35, "below_conduction_band_eV": 3.18}, {"charges": "0/-1", "above_valence_band_eV": 2.73, "below_conduction_band_eV": 0.8}]}, "ground_state": {"method": "r²SCAN+rVV10", "program": "our DFT code", "energy_above_hull_meV_per_atom": 221, "magnetic_order": "none"}, "notes_on_the_results": {"notes": ["Charges from +3 to −1 were calculated, in a supercell of 192 atoms whose images lie 13.2 Å apart. There, at one mean-value k-point, away from Γ, VASP relaxed ten defect structures with PBEsol, and then, with r²SCAN+rVV10, the best at each charge that the defect held. A relaxation stops, often at its first step in the second functional, once it is predicted to gain under 4 meV more in the first or 8 meV in the second, and that gain is counted. One that runs out of steps may have up to 50 meV left. The size correction (after Kumagai and Oba) uses a static permittivity of 3.3 to 5.5 by axis. Of two sites it is on the one that is lowest at a charge of +1, by 0.78 eV in PBEsol. Its other charges were started only there, and on another site its levels may differ. Of the 14 sites that H has, only three were calculated.", "VASP then ran DD-RSH-CAM on three of the defect's structures and on the perfect cell, with the atoms held. Those are the states that were stable in r²SCAN or might become so, and the hybrid hasn't tested any other charge. The valence-band top is the perfect cell's highest level, moved by r²SCAN's step from its k-point to the true top, and the gap of 3.5 eV is DD-RSH-CAM's by our DFT code. DD-RSH-CAM's share of exact exchange falls from 100% at short range to 29% at long range, which is the inverse of the crystal's electronic permittivity, and is half way between at 0.4 Å.", "As the Fermi level rises through the gap, the defect's charge goes from +1 to 0, then −1. (+1/0) lies 0.35 eV above the valence-band top and 3.18 eV below the conduction-band bottom. (0/−1) lies 2.73 eV above the valence-band top and 0.80 eV below the conduction-band bottom.", "Counting from the valence-band top, the study from r²SCAN+rVV10's energies, in HSE06's gap of 2.3 eV, has (+1/0) at 0.13 eV; (0/−1) at 1.88 eV. That puts (+1/0) 2.14 eV and (0/−1) 0.40 eV below HSE06's conduction-band bottom.", "At a charge of +1, one H atom nearby moves 1.0 Å, to lie between two empty sites, and then has 1 C at 1.08 Å, while one other H atom moves 0.5 Å. At a charge of 0, with one unpaired electron and 47% of the atoms' spin on one N and one C, its nearest C (at first 1.09 Å away) moves about 0.1 Å outwards. At a charge of −1, its nearest C (at first 1.09 Å away) moves about 0.15 Å outwards.", "At a charge of +1, DD-RSH-CAM leaves a force of 2.4 eV/Å, net of any in the perfect cell, on an atom, so that state might gain up to some tenths of an eV by relaxing.", "It didn't settle on every site, so a lower one may have been missed.", "In the study in r²SCAN, the last hole at a charge of +1 is bound hardly more deeply, if at all, than one that traps itself in the perfect crystal, which gains perhaps 0.23 eV with its self-interaction avoided. So it may belong or pass to the host, and that charge may not be stable.", "The remaining notes are on the crystal's structure and ground state.", "Its volume ends 5% smaller than in the measured structure from which it began. The calculation leaves out thermal and zero-point expansion.", "In our tests on crystals of molecules, so narrow a gap in r²SCAN+rVV10 was typically 25 to 40% narrower than HSE06's, which may itself be too narrow."], "on_the_method": {"known_error": "This sort of defect wasn't checked systematically, but donors' levels deeper than 0.1 eV were 0.4 eV from measured ones on average, and anion vacancies' 0.2 eV."}}, "run_times": {"this_property": ["Our DFT code, r²SCAN DFPT permittivity and Born charges with their ground state (64 atoms, 24 k-points, further k-points of its own for the field's response): 82 s on 16 vCPUs (Intel Xeon).", "Our DFT code, RPA@r²SCAN dielectric matrix at one q-point with its ground state (64 atoms, 2 k-points, 2,777 empty bands, 100 eV screening cutoff): 5.2 min on 16 vCPUs (Intel Xeon).", "Our DFT code, DD-RSH-CAM single point (64 atoms, 18 k-points): 5.0 min on 32 vCPUs (Intel Xeon).", "Our DFT code, DD-RSH-CAM's screened stand-in single point with band energies (64 atoms, 18 k-points, bands at 3 k-points): 7.3 min on 32 vCPUs (Intel Xeon).", "Our DFT code, r²SCAN single point, 2 runs (64 atoms): 10 s (18 k-points) and 33 s (75 k-points) on 16 vCPUs (Intel Xeon).", "Our DFT code, r²SCAN single point with band energies, 3 runs (64 atoms): from 30 s (18 k-points, bands at 38 k-points) to 63 s (18 k-points, bands at 95 k-points) on 16 vCPUs (Intel Xeon), summing to 2.2 min.", "Our DFT code, HSE06 single point with band energies (64 atoms, 18 k-points, bands at 2 k-points): 6.1 min on 32 vCPUs (Intel Xeon).", "Our DFT code, r²SCAN DFPT Γ-point phonons, permittivity and Born charges with their ground state (64 atoms, 24 k-points, further k-points of its own for the field's response): 3.7 min on 16 vCPUs (AMD EPYC).", "pydefect, finite-size charge corrections, 13 runs: 2 to 3 s each on 4 vCPUs, summing to 28 s.", "Its runs, timed or not, include those on the perfect crystal, and the semilocal search for the defect's structures."]}}